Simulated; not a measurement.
{"material": "amorphous SiO₂/largely crystalline HfO₂ with an oxide layer of 75% Gd and 25% Ba", "family": "dipole layers between amorphous silica and largely crystalline hafnia", "design": {"dopant": "Ba", "codopant": "Gd", "share": 75}, "added_cations_1e14_per_cm2": {"Ba": 1.81, "Gd": 5.44}, "method": "Learned potentials made this structure. NEP89 quenched the two films, and PET-MAD relaxed them, and then, with every mass set to 25 u, melted the middle of the stack at 5000 K, held it at 3200 K for 4.5 ps, cooled it to 1400 K in 9 ps and then to 100 K, and relaxed it. r²SCAN in VASP at 420 eV (PAW, Γ point, dipole correction) then relaxed it for up to 12 steps, towards 0.12 eV/Å. Atoms tagged 0 stayed where the potentials put them, and those tagged 2 moved as one body. A threshold shift is the vacuum step of a blank, which is the same stack with a layer of HfO₂, less this stack's. The learned potential is poor for open 4f shells, so it melted Y in place of Gd, and only the DFT relaxation tells the two apart. There Gd is trivalent, with its 4f electrons held in the core, so their levels are left out of the gap. Our DFT code has no PAW file of Eu, Gd or Yb with 4f in the core, so VASP calculated these cells. The undoped ones are our DFT code's.", "check_against_measurements": "This method missed its check: for six elements, differences between mean shifts were 0.32 V off, where 0.25 was allowed and predicting no change gives 0.44. That supports a large change's direction, and not its size. The other quantities are unchecked. No measured shift was compared for Ba. Measured with Gd alone, in other stacks: about −0.35 V from a cap of unknown dose, though +0.11 V without the gate's silicon overlayer (Caraveo-Frescas et al., Applied Physics Letters, 2012).", "limits": "There is no silicon channel, gate metal or fixed charge, and the layer was put at the interface by hand. The potentials have no explicit long-range electrostatics. PET-MAD's energies favour large dipoles more than r²SCAN's do, so it probably exaggerates differences between layers. The slab's free faces can set its gap. The melt's height is fixed by an assumed volume for each oxide, which the added thickness mostly repeats.", "note": "This is one small glass. Its step scatters from glass to glass by 0.6 to 1.2 V, depending on the layer, so only the mean of many is a prediction. A state's shares are of its weight inside VASP's PAW spheres, and another division would give other shares.", "zero_of_the_shifts": "The blank only adds HfO₂ to HfO₂, which should shift nothing, yet its vacuum step lies 0.26 ± 0.05 V from that of the stack with no layer, for an unknown cause. So the zero of these shifts is unsure by about that much, and those from the blank were mostly more negative than the measured ones.", "threshold_shift_of_all_cells_V": {"mean": -0.857, "standard_error": 0.074, "cells": 128, "mean_from_the_stack_with_no_layer": -0.592}, "r2SCAN": {"vacuum_step_hafnia_less_silica_eV": -1.538, "slab_gap_eV": 2.135, "highest_filled_state_shares": {"O": 0.99, "Si": 0.01, "Hf": 0.0, "Ba": 0.0, "Gd": 0.0}, "lowest_empty_state_shares": {"O": 0.3, "Si": 0.02, "Hf": 0.33, "Ba": 0.13, "Gd": 0.22}, "threshold_shift_V": 0.018, "largest_force_left_eV_per_angstrom": 0.329, "dopants": {"Ba": {"effective_coordination_number": 5.68, "oxygen_bond_angstrom": 2.761, "share_of_its_oxygens_on_Si": 0.36, "share_of_its_oxygens_on_Hf": 0.55}, "Gd": {"effective_coordination_number": 5.61, "oxygen_bond_angstrom": 2.281, "share_of_its_oxygens_on_Si": 0.36, "share_of_its_oxygens_on_Hf": 0.6}}, "Si_O_Si_bridges": 44, "oxygens_on_one_Si": 8, "O_O_bonds": 0}, "structure_from_the_learned_potentials": {"cell_angstrom": [10.5, 10.5, 29.0], "elements": "O Si O Si O O O Si O O Si Si O O Si Si O Si O Si O O O O O O Si O O Si Si O Si O O O O O O O O O Si O Si Si Si Si O O O O O O O O Si Si O O O O Si Si O O Si O O O O Si O O Hf O Hf O O O O O O O Hf Hf O Hf O O O O O O O O O O O Hf O Hf O O O Hf Hf O Hf O Hf O O O O Hf O O O O O Hf Hf Hf O Hf O Hf O O O O O Hf Hf O Hf Hf Hf O Hf O Hf O Ba O O Ba Gd O Gd O Gd O O O Gd O O Gd O O Gd", "tags": "1001101011100111000101100011100111001000000110010111100010001011001111101211211111111112221221112222222121112221222121212221111122212112222111221111111111111111111", "positions_angstrom": [[6.035, 1.175, 11.511], [8.084, 5.656, 6.484], [2.458, 1.23, 7.68], [1.805, 3.737, 14.253], [4.252, 6.335, 9.846], [4.621, 7.228, 5.389], [2.216, 2.885, 9.849], [8.967, 0.831, 7.068], [3.728, 7.133, 12.411], [6.783, 9.052, 11.179], [2.726, 3.418, 11.316], [7.81, 8.662, 6.686], [7.625, 8.585, 8.319], [8.219, 7.096, 10.351], [3.217, 6.443, 11.066], [7.763, 8.676, 9.903], [8.011, 5.58, 8.112], [2.859, 3.557, 5.651], [8.404, 7.239, 6.157], [9.075, 4.015, 14.347], [5.014, 1.647, 7.127], [2.012, 9.72, 13.177], [9.024, 2.422, 11.684], [6.356, 9.006, 6.054], [0.539, 3.223, 7.849], [4.599, 8.04, 7.852], [5.73, 2.62, 10.878], [9.107, 4.704, 10.344], [8.613, 4.766, 12.906], [5.016, 5.669, 5.803], [3.93, 6.607, 8.279], [9.087, 9.515, 10.231], [1.249, 7.405, 9.094], [2.531, 5.016, 11.328], [9.648, 1.973, 6.12], [4.716, 5.544, 7.381], [0.72, 0.181, 10.865], [10.43, 6.488, 8.836], [6.643, 5.344, 5.719], [5.637, 10.237, 8.642], [2.336, 6.854, 8.036], [2.965, 3.714, 7.262], [6.07, 1.26, 8.274], [6.773, 3.76, 11.41], [6.477, 10.318, 12.205], [10.417, 3.417, 6.33], [4.815, 8.59, 6.323], [0.651, 10.087, 12.405], [9.85, 0.458, 8.363], [10.391, 0.763, 13.297], [8.508, 2.452, 14.23], [2.046, 2.993, 12.743], [1.858, 7.283, 10.622], [3.967, 4.629, 5.056], [7.546, 1.38, 7.626], [0.984, 8.976, 8.928], [8.983, 1.466, 12.996], [3.644, 0.997, 6.538], [3.87, 9.921, 6.108], [9.304, 4.615, 6.099], [4.291, 3.065, 11.41], [1.226, 3.705, 5.347], [8.96, 5.978, 9.346], [8.364, 3.894, 11.512], [8.76, 9.914, 6.28], [3.258, 1.998, 5.291], [10.452, 10.076, 9.554], [5.528, 9.902, 13.421], [5.938, 2.526, 9.312], [0.16, 3.899, 14.353], [2.239, 2.767, 15.462], [2.073, 2.758, 8.215], [3.468, 2.264, 18.208], [3.258, 8.962, 22.122], [8.439, 3.542, 18.693], [8.503, 7.529, 20.18], [1.506, 7.848, 22.408], [8.569, 10.308, 20.024], [6.912, 9.937, 18.186], [5.016, 4.973, 20.116], [4.99, 6.067, 15.505], [1.535, 5.054, 19.731], [5.012, 2.298, 20.296], [3.683, 4.893, 17.968], [3.236, 0.974, 19.773], [3.294, 6.152, 19.766], [5.156, 8.982, 16.274], [10.257, 10.435, 23.51], [8.505, 4.032, 23.936], [5.004, 4.032, 23.944], [2.456, 5.236, 14.322], [8.508, 1.226, 23.885], [1.508, 9.286, 23.934], [4.918, 7.569, 20.192], [8.524, 8.001, 16.648], [1.613, 7.549, 20.303], [10.256, 8.962, 22.121], [8.505, 9.284, 23.936], [5.006, 6.475, 23.887], [3.258, 5.182, 23.512], [10.253, 1.185, 21.926], [3.258, 10.431, 23.513], [1.503, 6.476, 23.879], [8.493, 2.305, 20.296], [1.502, 1.228, 23.883], [10.298, 0.983, 19.775], [10.264, 6.048, 19.829], [10.075, 2.309, 18.231], [6.756, 10.433, 23.513], [3.259, 3.712, 22.122], [8.504, 2.597, 22.41], [5.005, 10.312, 19.806], [6.752, 3.713, 22.123], [3.258, 1.185, 21.93], [5.007, 9.283, 23.94], [3.136, 6.123, 16.26], [6.751, 6.436, 21.931], [10.346, 9.961, 18.222], [6.754, 8.964, 22.12], [1.526, 2.275, 20.166], [10.256, 6.434, 21.926], [8.505, 7.848, 22.41], [6.755, 5.181, 23.514], [1.533, 8.846, 18.751], [8.425, 4.982, 20.164], [8.628, 8.771, 18.569], [10.467, 7.45, 18.348], [5.008, 8.864, 18.315], [1.509, 4.034, 23.936], [3.257, 6.436, 21.929], [5.01, 1.226, 23.889], [6.753, 4.785, 18.128], [8.508, 6.473, 23.88], [5.065, 3.518, 18.67], [6.699, 6.149, 19.856], [10.257, 3.71, 22.121], [5.006, 7.845, 22.412], [1.508, 2.596, 22.409], [10.257, 5.182, 23.51], [7.928, 0.227, 12.922], [6.799, 0.839, 19.796], [6.56, 7.397, 18.276], [5.005, 2.595, 22.413], [6.755, 1.187, 21.929], [7.343, 10.143, 15.606], [3.17, 7.435, 18.096], [7.083, 7.528, 14.239], [2.974, 0.317, 15.417], [10.1, 6.333, 16.376], [1.525, 10.273, 20.135], [1.606, 7.437, 13.412], [10.23, 6.738, 14.242], [1.535, 3.552, 18.021], [9.798, 4.925, 18.115], [2.733, 7.828, 15.225], [6.754, 2.25, 18.293], [4.906, 7.901, 14.168], [1.412, 5.321, 16.727], [8.456, 4.844, 15.572], [8.684, 7.247, 12.893], [10.309, 8.686, 12.471], [3.107, 10.018, 18.115], [6.904, 6.37, 16.319]]}, "structure_after_r2SCAN": {"cell_angstrom": [10.5, 10.5, 29.0], "elements": "O Si O Si O O O Si O O Si Si O O Si Si O Si O Si O O O O O O Si O O Si Si O Si O O O O O O O O O Si O Si Si Si Si O O O O O O O O Si Si O O O O Si Si O O Si O O O O Si O O Hf O Hf O O O O O O O Hf Hf O Hf O O O O O O O O O O O Hf O Hf O O O Hf Hf O Hf O Hf O O O O Hf O O O O O Hf Hf Hf O Hf O Hf O O O O O Hf Hf O Hf Hf Hf O Hf O Hf O Ba O O Ba Gd O Gd O Gd O O O Gd O O Gd O O Gd", "tags": "1001101011100111000101100011100111001000000110010111100010001011001111101211211111111112221221112222222121112221222121212221111122212112222111221111111111111111111", "positions_angstrom": [[6.001, 1.163, 11.558], [8.084, 5.656, 6.484], [2.458, 1.23, 7.68], [1.9, 3.544, 14.194], [4.248, 6.235, 9.815], [4.621, 7.228, 5.389], [2.232, 2.824, 9.837], [8.967, 0.831, 7.068], [3.788, 7.001, 12.335], [6.73, 9.026, 11.148], [2.739, 3.361, 11.288], [7.81, 8.662, 6.686], [7.625, 8.585, 8.319], [8.215, 7.086, 10.32], [3.201, 6.341, 11.014], [7.737, 8.686, 9.892], [8.011, 5.58, 8.112], [2.859, 3.557, 5.651], [8.404, 7.239, 6.157], [9.181, 3.844, 14.24], [5.014, 1.647, 7.127], [2.127, 9.707, 13.138], [9.076, 2.3, 11.556], [6.356, 9.006, 6.054], [0.539, 3.223, 7.849], [4.599, 8.04, 7.852], [5.744, 2.602, 10.882], [9.137, 4.68, 10.297], [8.765, 4.614, 12.823], [5.016, 5.669, 5.803], [3.93, 6.607, 8.279], [9.086, 9.494, 10.245], [1.248, 7.407, 9.083], [2.452, 4.95, 11.294], [9.648, 1.973, 6.12], [4.716, 5.544, 7.381], [0.751, 0.17, 10.844], [10.43, 6.488, 8.836], [6.643, 5.344, 5.719], [5.637, 10.237, 8.642], [2.336, 6.854, 8.036], [2.965, 3.714, 7.262], [6.07, 1.26, 8.274], [6.838, 3.698, 11.403], [6.472, 10.282, 12.19], [10.417, 3.417, 6.33], [4.815, 8.59, 6.323], [0.754, 10.067, 12.379], [9.85, 0.458, 8.363], [10.446, 0.701, 13.266], [8.569, 2.323, 14.115], [2.062, 2.845, 12.676], [1.875, 7.248, 10.604], [3.967, 4.629, 5.056], [7.546, 1.38, 7.626], [0.984, 8.976, 8.928], [9.033, 1.346, 12.877], [3.644, 0.997, 6.538], [3.87, 9.921, 6.108], [9.304, 4.615, 6.099], [4.325, 3.121, 11.399], [1.226, 3.705, 5.347], [8.963, 5.974, 9.329], [8.434, 3.789, 11.43], [8.76, 9.914, 6.28], [3.258, 1.998, 5.291], [10.446, 10.072, 9.551], [5.584, 9.861, 13.458], [5.945, 2.522, 9.318], [0.266, 3.776, 14.379], [2.311, 2.535, 15.39], [2.073, 2.758, 8.215], [3.769, 1.871, 17.967], [3.538, 8.497, 21.892], [8.701, 3.142, 18.486], [8.779, 7.089, 20.002], [1.785, 7.383, 22.177], [8.85, 9.905, 19.834], [7.172, 9.568, 18.048], [5.28, 4.56, 19.915], [5.175, 5.8, 15.244], [1.83, 4.66, 19.514], [5.292, 1.894, 20.067], [4.006, 4.548, 17.726], [3.508, 0.58, 19.548], [3.57, 5.738, 19.557], [5.481, 8.553, 16.183], [10.536, 9.97, 23.28], [8.785, 3.568, 23.706], [5.284, 3.567, 23.714], [2.633, 4.993, 14.249], [8.787, 0.762, 23.655], [1.788, 8.822, 23.704], [5.196, 7.145, 19.998], [8.795, 7.74, 16.485], [1.896, 7.133, 20.086], [10.535, 8.497, 21.891], [8.784, 8.819, 23.706], [5.285, 6.01, 23.656], [3.537, 4.717, 23.282], [10.533, 0.72, 21.696], [3.538, 9.966, 23.283], [1.783, 6.011, 23.649], [8.749, 1.884, 20.072], [1.782, 0.763, 23.653], [10.572, 0.566, 19.552], [10.549, 5.623, 19.618], [10.299, 1.88, 18.012], [7.036, 9.968, 23.282], [3.538, 3.248, 21.891], [8.784, 2.132, 22.18], [5.27, 9.925, 19.643], [7.032, 3.248, 21.893], [3.537, 0.72, 21.7], [5.286, 8.818, 23.71], [3.379, 5.862, 16.096], [7.03, 5.971, 21.7], [10.627, 9.568, 18.041], [7.033, 8.499, 21.89], [1.8, 1.849, 19.934], [10.535, 5.97, 21.696], [8.784, 7.383, 22.18], [7.034, 4.716, 23.284], [1.809, 8.456, 18.557], [8.713, 4.553, 19.958], [8.892, 8.38, 18.427], [10.699, 7.076, 18.2], [5.281, 8.475, 18.204], [1.788, 3.569, 23.706], [3.537, 5.971, 21.699], [5.289, 0.761, 23.658], [7.019, 4.412, 17.956], [8.787, 6.008, 23.65], [5.337, 3.145, 18.455], [6.989, 5.714, 19.658], [10.537, 3.246, 21.891], [5.286, 7.38, 22.181], [1.787, 2.132, 22.179], [10.537, 4.717, 23.279], [7.979, 0.12, 12.81], [7.07, 0.458, 19.584], [6.883, 7.058, 18.166], [5.285, 2.13, 22.183], [7.034, 0.722, 21.698], [7.631, 9.877, 15.511], [3.482, 7.084, 17.944], [7.269, 7.403, 14.08], [3.342, 0.158, 15.329], [10.341, 5.993, 16.192], [1.805, 9.862, 19.931], [1.733, 7.402, 13.347], [10.381, 6.587, 14.073], [1.771, 3.171, 17.76], [10.096, 4.494, 17.922], [2.898, 7.626, 15.186], [7.015, 1.863, 18.062], [5.086, 7.716, 14.024], [1.695, 5.087, 16.656], [8.567, 4.649, 15.468], [8.845, 7.116, 12.705], [10.428, 8.659, 12.448], [3.391, 9.648, 17.945], [7.076, 6.185, 16.131]]}, "run_times": ["melt and quench of 2 cells with the learned potential PET-MAD, 64 runs (163 atoms): 2,073 to 5,103 s each on 4 vCPUs (AMD EPYC, Intel Xeon).", "r²SCAN relaxation in VASP, 128 runs (163 atoms): 1,079 to 4,768 s each on 16 vCPUs (AMD EPYC, Intel Xeon).", "HSE06 single point in VASP, 4 runs (163 atoms): 1,829 to 2,457 s each on 16 vCPUs (AMD EPYC, Intel Xeon)."]}